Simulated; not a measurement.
{"formula": "RbTlCo2Br6", "space_group": "C2/c", "property": "electric field gradients and quadrupole couplings", "method": {"name": "r²SCAN+U+rVV10 (U = 2.3 eV on Co)", "program": "dft", "known_error": "In our tests on 74 crystals, none a known magnet or with a U, 83 quadrupole couplings lay typically 10% from the measured ones, but small ones can be far off, and in four salts with nearly degenerate d orbitals Fe's Mössbauer splittings were mostly 1.6 to 3 times too large."}, "notes": ["The gradients are for atoms at rest. Vzz is the tensor's principal value of largest size. A coupling is the size of eQVzz/h, for the isotope's tabulated quadrupole moment Q (Stone, IAEA, INDC(NDS)-0833, 2021). A site's number counts its element's sites in the structure's order.", "Spin–orbit coupling is left out, which can move the gradients at and beside Tl. In our tests it moved some heavy elements' by next to nothing, and Bi's in Bi₂Se₃ by over half.", "We haven't compared a gradient at Tl with measurement, so the known error doesn't cover it.", "The gradients are those of the magnetic state, whose order, uneven filling of the orbitals or slight distortion can give a site a gradient or an asymmetry that the structure's symmetry forbids. Where it makes a site's atoms differ, the largest is given. An NQR line leaves out the hyperfine field of that order, which would split it.", "The remaining notes are on the crystal's structure and ground state.", "In our tests on five chlorides and bromides, the gap in r²SCAN with a U was up to 1.5 eV too narrow.", "r²SCAN+U+rVV10 can choose the wrong magnetic order, or give one to a crystal that really has none."], "caution": "Some of these results are doubtful; see the notes after them.", "values": {"sites": {"Rb": {"Vzz_1e21_V_per_m2": 3.5, "asymmetry": 0.32, "isotope": "87Rb", "quadrupole_coupling_size_MHz": 11.3, "highest_NQR_line_MHz": 5.75}, "Tl": {"Vzz_1e21_V_per_m2": -7.77, "asymmetry": 0.36}, "Co": {"Vzz_1e21_V_per_m2": 1.17, "asymmetry": 0.54, "isotope": "59Co", "quadrupole_coupling_size_MHz": 11.8, "highest_NQR_line_MHz": 2.46}, "Br1": {"Vzz_1e21_V_per_m2": 19.5, "asymmetry": 0.39, "Vzz_axis": "towards a neighbouring Co", "isotope": "79Br", "quadrupole_coupling_size_MHz": 146, "highest_NQR_line_MHz": 74.6}, "Br2": {"Vzz_1e21_V_per_m2": 19.0, "asymmetry": 0.91, "Vzz_axis": "at 32° to its shortest bond (to Co)", "isotope": "79Br", "quadrupole_coupling_size_MHz": 141, "highest_NQR_line_MHz": 79.9}, "Br3": {"Vzz_1e21_V_per_m2": 19.6, "asymmetry": 0.32, "Vzz_axis": "towards a neighbouring Co", "isotope": "79Br", "quadrupole_coupling_size_MHz": 146, "highest_NQR_line_MHz": 74.5}}}, "structure": {"cell": {"a": 14.764, "b": 12.387, "c": 7.575, "beta": 109.05}, "sites": [["Rb", "4e", 0, 0.1987, 0.25], ["Tl", "4e", 0, 0.6422, 0.25], ["Co", "8f", 0.2161, 0.0806, 0.7408], ["Br", "8f", 0.1142, 0.4341, 0.1705], ["Br", "8f", 0.1328, 0.0361, -0.0304], ["Br", "8f", 0.1813, 0.2647, 0.6631]], "relaxed_in": "r²SCAN+U+rVV10 (U = 2.3 eV on Co)", "starting_structure": "a calculated one from the Alexandria database"}, "ground_state": {"method": "r²SCAN+U+rVV10", "program": "dft", "energy_above_hull_meV_per_atom": 56, "magnetic_order": "antiferromagnetic"}, "notes_on_the_results": {"notes": ["By Löwdin's projections, Br1's p orbital along the axis of Vzz holds 1.74 electrons, and the two across it 1.88 each on average; Br2's p orbital along the axis of Vzz holds 1.77 electrons, and the two across it 1.91 each on average; Br3's p orbital along the axis of Vzz holds 1.74 electrons, and the two across it 1.90 each on average. These counts move charge from anions to cations, so they compare only between sites with like neighbours, and to about 0.03 electron. In our tests an imbalance of under 0.2 electron followed the gradient poorly.", "Where the asymmetry is near 1, Vzz's sign and axis say little.", "The remaining notes are on the crystal's structure and ground state.", "The crystal's relaxation moved far from the starting structure.", "The electrons with a U may settle in several states, and this is the lowest that a search found in this cell."]}, "run_times": {"this_property": ["r²SCAN+U+rVV10 single point with electric field gradients (40 atoms, 40 k-points, spin-polarised): 1.9 min on 16 vCPUs (Intel Xeon).", "r²SCAN+U+rVV10 single point (40 atoms, 40 k-points, spin-polarised): 2.5 min on 16 vCPUs (Intel Xeon).", "Together these used 70 vCPU-minutes."]}}